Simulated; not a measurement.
{"formula": "Na3Sn2ClF6", "space_group": "R-3c", "property": "the gap in a hybrid whose exact exchange follows the crystal's screening at every distance", "method": {"name": "a range-separated dielectric-dependent hybrid, starting from the crystal as relaxed in r²SCAN", "program": "dft", "run_in": "DD-RSH-CAM with spin–orbit coupling", "in_general": "DD-RSH-CAM (Chen et al., 2018, Phys. Rev. Materials 2, 073803) has full exact exchange at short range, and at long range a share 1/ε∞, by r²SCAN. Elements beyond Ni bring spin–orbit coupling, except beside some lanthanides. Zero-point motion is omitted. On 37 semiconductors without O or Cu, at measured cells, its mean error was 0.16 eV, and plain HSE06's 0.22. Many oxides' gaps are 0.5 to 1 eV too wide. The DFT code gives the permittivity, the screening and the levels. Our own scripts fit the range, and find the band edges, taking levels between the k-mesh's points from a like hybrid of shorter range."}, "notes": ["The DFT code calculated the crystal as relaxed in r²SCAN, with no atom moved, and made its orbitals self-consistent in the dielectric-dependent hybrid DD-RSH-CAM. Here its share of exact exchange falls from 100% at short range to 34.9% at long range, and the rest is PBE's. The share is half way down when two electrons are 0.39 Å apart."], "values": {"band_gap_by_DD-RSH-CAM_in_eV": 5.83, "excess_of_the_least_direct_gap_over_the_band_gap_by_DD-RSH-CAM_in_eV": 0.22, "electronic_permittivity_by_r²SCAN": 2.86, "inverse_range_of_the_screening_in_Å⁻¹": 1.22}, "structure": {"cell": {"a": 5.722, "c": 42.993}, "sites": [["Na", "6b", 0, 0, 0], ["Na", "12c", 0, 0, 0.1844], ["Sn", "12c", 0, 0, 0.1081], ["Cl", "6a", 0, 0, 0.25], ["F", "36f", 0.0434, 0.418, 0.3069]], "relaxed_in": "r²SCAN", "starting_structure": "a calculated one from the Materials Cloud three-dimensional crystals database, as copied in the data set Massive Atomic Diversity"}, "notes_on_the_results": {"notes": ["The share at long range is the inverse of the electronic permittivity, which by perturbation theory in r²SCAN is 2.86, the mean of the principal values 2.45, 3.07 and 3.07.", "The inverse range, μ = 1.22 Å⁻¹, is fitted to the screening, as calculated at 1708 wavevectors in the random-phase approximation on r²SCAN's bands.", "Band gap in DD-RSH-CAM, with spin–orbit coupling: 5.83 eV, indirect, from Γ to a point near k = (0.33, 0.34, 0.01). The least direct gap is 6.05 eV, at Γ. Without the coupling the band gap is 5.84 eV. Here k is in the reciprocal axes of the conventional cell."]}, "run_times": {"this_calculation": ["r²SCAN DFPT permittivity and Born charges with their ground state (24 atoms, 32 k-points, further k-points of its own for the field's response): 22 s on 16 vCPUs (AMD EPYC).", "RPA@r²SCAN dielectric matrix at one q-point with its ground state (24 atoms, 4 k-points, 1,695 empty bands, 150 eV screening cutoff): 90 s on 16 vCPUs (Intel Xeon).", "DD-RSH-CAM single point (24 atoms, 16 k-points): 71 s on 16 vCPUs (Intel Xeon).", "DD-RSH-CAM's screened stand-in single point with band energies (24 atoms, 16 k-points, bands at 4 k-points): 2.6 min on 16 vCPUs (AMD EPYC).", "r²SCAN+SOC single point with band energies (24 atoms, 16 k-points, with a search for the band edges over many further k-points): 26 s on 16 vCPUs (Intel Xeon).", "DD-RSH-CAM+SOC single point (24 atoms, 16 k-points): 5.2 min on 16 vCPUs (AMD EPYC).", "DD-RSH-CAM's screened stand-in+SOC single point with band energies (24 atoms, 16 k-points, bands at 3 k-points): 4.2 min on 32 vCPUs (AMD EPYC).", "Together these used 5.2 vCPU-hours."]}}